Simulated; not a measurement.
{"formula": "Mg2MnPd8", "space_group": "C2/m", "property": "plasma frequency and Fermi velocity", "method": {"name": "r²SCAN", "program": "The DFT code and BoltzTraP2 26.3.1", "known_error": "In our tests on 28 metals, its plasma frequencies missed the measured ones by 13% in the median and were mostly too high, most of all in the magnets Fe and FeSn, at 1.7 and 2.6 times the measured."}, "notes": ["BoltzTraP2 interpolated the bands from 4424 irreducible k-points. The sums over the Fermi surface are at 300 K, without spin–orbit coupling. The plasma frequency is Drude's, unscreened. All electrons are taken to have one mean free path λ, which isn't calculated. Correlations that make electrons heavier are left out.", "These are the figures of the magnetic order that is given, and can change much with that order.", "The remaining notes are on the crystal's structure and ground state.", "r²SCAN can give a metal moments that are too large, or that the real one lacks, and can choose the wrong order."], "values": {"plasma_frequency_eV": 3.23, "rms_fermi_velocity_1e5_m_per_s": 3.57, "resistivity_times_mean_free_path_1e-16_ohm_m2": 20.8, "lowest_plasma_frequency_eV": 2.97, "highest_plasma_frequency_eV": 3.56, "resistivity_times_mean_free_path_along_best_axis_1e-16_ohm_m2": 17.5, "resistivity_times_mean_free_path_along_worst_axis_1e-16_ohm_m2": 25.1}, "structure": {"cell": {"a": 13.966, "b": 4.008, "c": 6.209, "beta": 106.37}, "sites": [["Mg", "4i", 0.2768, 0, 0.3475], ["Mn", "2a", 0, 0, 0], ["Pd", "4i", 0.0946, 0, 0.4544], ["Pd", "4i", 0.1782, 0, 0.9115], ["Pd", "4i", 0.3598, 0, 0.8134], ["Pd", "4i", 0.4583, 0, 0.2725]], "relaxed_in": "r²SCAN", "starting_structure": "a calculated one from the Alexandria database"}, "ground_state": {"method": "r²SCAN", "program": "dft", "energy_above_hull_meV_per_atom": 22, "magnetic_order": "antiferromagnetic"}, "notes_on_the_results": {"notes": ["The plasma frequency is 3.56 eV at 11° from the normal to the ab plane, 3.14 along b and 2.97 at 11° from a, with a root mean square of 3.23. On their own k-mesh, these sums have 0.48 states per eV and atom at the Fermi level.", "The resistivity times λ is 17.5 × 10⁻¹⁶ Ω m² at 10° from the normal to the ab plane, 21.0 along b and 25.1 at 10° from a, with a harmonic mean of 20.8."]}, "run_times": {"this_property": ["r²SCAN single point with band energies, 38 runs (22 atoms, 288 k-points, spin-polarised): from 61 s (bands at 64 k-points) to 2.7 min (bands at 233 k-points) on 16 vCPUs, summing to 73 min.", "BoltzTraP2, band interpolation and Boltzmann transport, 4 runs (22 atoms, 24 bands): from 4 s (64 irreducible k-points) to 15 s (1,487 irreducible k-points) on 4 vCPUs (AMD EPYC), summing to 36 s.", "BoltzTraP2, band interpolation and Boltzmann transport (22 atoms, 24 bands, 4,424 irreducible k-points): 67 s on 32 vCPUs (AMD EPYC).", "Together these used 20 vCPU-hours."]}}